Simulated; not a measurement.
{"series": "Capture at the (+2/+1) level of Ga_Hf in Hf₀.₅Zr₀.₅O₂ in hafnia's polar orthorhombic form, with Hf and Zr in alternate (001) planes, alone and with a neighbouring defect", "what_changes": "the neighbour", "about": "These values are gathered from the members' own records, and the series may have further members that aren't given here. A pair of members is compared in the methods that have both. The methods disagree on it if two put it in opposite orders, each by more than any stated margin, and it's otherwise too close to tell if one is within that margin. Signs are counted likewise. A percentage is null where the mean size is within the margin. Agreement between methods doesn't show that they're right.", "quantities": [{"quantity": "the level above the valence band, in eV", "methods_and_checks": ["DFT, in supercells of 120 to 224 sites, with the screened hybrid HSE06, r²SCAN with 1/ε∞ of exact exchange (DD-r²SCAN), the middle-range hybrid HISS and plain r²SCAN. Each has its own band edges and its own curves, along the line between the two charges' minima. A small v is a vacancy. HSE06's levels passed their lab check, missing 55 measured ones, mostly in Si, Ge and GaN, by 0.13 eV on average (10% of the gap), while HISS's and r²SCAN's failed it. HSE06's differences within a host missed by 0.14 eV, nearly their own mean size, its only three in oxides were about 0.4 eV too shallow, and no gate oxide or silicon nitride was checked."], "members": [{"member": "Ga_Hf–v_O", "note": "It lies on site 2 of O's 4 kinds (2 Hf and 1 Zr at a mean 2.11 Å in the crystal). Its own record has further notes. It's outside the gap in r²SCAN.", "HSE06": 0.52, "DD-r²SCAN": 0.94, "HISS": 1.06, "r²SCAN": -0.15}, {"member": "C_O–Ga_Hf", "note": "It lies on site 4 of O's 4 kinds (2 Hf and 2 Zr at a mean 2.19 Å in the crystal). +2 is never the stable charge. Its own record has further notes. In C_O–Ga_Hf(+2), C has left its site. In C_O–Ga_Hf(+1), C has left its site.", "HSE06": 2.84, "DD-r²SCAN": 3.26, "HISS": 3.48, "r²SCAN": 2.05}, {"member": "Ga_Hf–Mg_Hf", "note": "Its own record has further notes. Its +2 is a form that was reached from a neighbouring charge, 1.09 eV (19% of the gap) under the search's, and other members may have such a form uncounted. It's outside the gap in r²SCAN.", "HSE06": 0.39, "DD-r²SCAN": 0.78, "HISS": 0.88}, {"member": "Ga_Hf–Si_Hf", "note": "Its own record has further notes. It's outside the gap in r²SCAN. The search for starts, in HSE06 or r²SCAN, met a state well under its own lowest Ga_Hf–Si_Hf(+2), at this charge or another, in which the host had rearranged further or another defect had formed. That state wasn't taken as a start. The search for starts, in HSE06 or r²SCAN, met a state well under its own lowest Ga_Hf–Si_Hf(+1), at this charge or another, in which the host had rearranged further or another defect had formed. That state wasn't taken as a start.", "HSE06": 0.59, "HISS": 1.09, "r²SCAN": 0.0}, {"member": "Ga_Hf–Ti_Hf", "note": "Its own record has further notes. It's outside the gap in r²SCAN. The search for starts, in HSE06 or r²SCAN, met a state well under its own lowest Ga_Hf–Ti_Hf(+2), at this charge or another, in which the host had rearranged further or another defect had formed. That state wasn't taken as a start. The search for starts, in HSE06 or r²SCAN, met a state well under its own lowest Ga_Hf–Ti_Hf(+1), at this charge or another, in which the host had rearranged further or another defect had formed. That state wasn't taken as a start.", "HSE06": 0.41, "DD-r²SCAN": 0.82, "HISS": 0.94, "r²SCAN": -0.25}, {"member": "Ga_Hf–Y_Hf", "note": "+1 is never the stable charge. Its own record has further notes. It's outside the gap in r²SCAN. The search for starts, in HSE06 or r²SCAN, met a state well under its own lowest Ga_Hf–Y_Hf(+2), at this charge or another, in which the host had rearranged further or another defect had formed. That state wasn't taken as a start. The search for starts, in HSE06 or r²SCAN, met a state well under its own lowest Ga_Hf–Y_Hf(+1), at this charge or another, in which the host had rearranged further or another defect had formed. That state wasn't taken as a start.", "HSE06": 0.5, "DD-r²SCAN": 0.91, "HISS": 1.02}, {"member": "Ga_Hf–Y_Zr", "note": "Its own record has further notes. It's outside the gap in r²SCAN. The search for starts, in HSE06 or r²SCAN, met a state well under its own lowest Ga_Hf–Y_Zr(+2), at this charge or another, in which the host had rearranged further or another defect had formed. That state wasn't taken as a start. The search for starts, in HSE06 or r²SCAN, met a state well under its own lowest Ga_Hf–Y_Zr(+1), at this charge or another, in which the host had rearranged further or another defect had formed. That state wasn't taken as a start.", "HSE06": 0.42, "DD-r²SCAN": 0.78, "HISS": 0.88, "r²SCAN": -0.22}, {"member": "Ga_Hf–W_Hf", "note": "Its own record has further notes. It's outside the gap in r²SCAN. The search for starts, in HSE06 or r²SCAN, met a state well under its own lowest Ga_Hf–W_Hf(+2), at this charge or another, in which the host had rearranged further or another defect had formed. That state wasn't taken as a start.", "HSE06": 0.57, "HISS": 1.1, "r²SCAN": -0.01}]}, {"quantity": "the mean of the two charges' relaxation energies, in eV", "methods_and_checks": ["DFT, in supercells of 120 to 224 sites, with the screened hybrid HSE06, r²SCAN with 1/ε∞ of exact exchange (DD-r²SCAN), the middle-range hybrid HISS and plain r²SCAN. Each has its own band edges and its own curves, along the line between the two charges' minima. A small v is a vacancy. These missed their lab check: 20 in HSE06, mostly in GaN, were too large by 0.17 eV on average (53% of their mean), as an offset and not a factor, though changes within a host were good to 28%."], "members": [{"member": "Ga_Hf–v_O", "note": "It lies on site 2 of O's 4 kinds (2 Hf and 1 Zr at a mean 2.11 Å in the crystal). Its own record has further notes. HSE06's, DD-r²SCAN's and r²SCAN's rest on an extended curve.", "HSE06": 1.3, "DD-r²SCAN": 1.41, "HISS": 1.54}, {"member": "C_O–Ga_Hf", "note": "It lies on site 4 of O's 4 kinds (2 Hf and 2 Zr at a mean 2.19 Å in the crystal). +2 is never the stable charge. Its own record has further notes. In C_O–Ga_Hf(+2), C has left its site. In C_O–Ga_Hf(+1), C has left its site.", "HSE06": 1.3, "DD-r²SCAN": 1.35, "HISS": 1.44, "r²SCAN": 1.19}, {"member": "Ga_Hf–Mg_Hf", "note": "Its own record has further notes. Its +2 is a form that was reached from a neighbouring charge, 1.09 eV (19% of the gap) under the search's, and other members may have such a form uncounted. HSE06's and DD-r²SCAN's rest on an extended curve.", "HSE06": 1.11, "DD-r²SCAN": 1.22, "HISS": 1.36}, {"member": "Ga_Hf–Si_Hf", "note": "Its own record has further notes. HSE06's, DD-r²SCAN's, HISS's and r²SCAN's rest on an extended curve.", "HSE06": 1.25, "DD-r²SCAN": 1.37, "HISS": 1.53}, {"member": "Ga_Hf–Ti_Hf", "note": "Its own record has further notes. HSE06's, DD-r²SCAN's and r²SCAN's rest on an extended curve.", "HSE06": 1.21, "DD-r²SCAN": 1.32, "HISS": 1.47}, {"member": "Ga_Hf–Y_Hf", "note": "+1 is never the stable charge. Its own record has further notes. HSE06's, DD-r²SCAN's and r²SCAN's rest on an extended curve.", "HSE06": 1.16, "DD-r²SCAN": 1.27, "HISS": 1.4}, {"member": "Ga_Hf–Y_Zr", "note": "Its own record has further notes. HSE06's, DD-r²SCAN's, HISS's and r²SCAN's rest on an extended curve.", "HSE06": 1.18, "DD-r²SCAN": 1.24, "HISS": 1.39}, {"member": "Ga_Hf–W_Hf", "note": "Its own record has further notes. HSE06's, DD-r²SCAN's and r²SCAN's rest on an extended curve.", "HSE06": 1.27, "DD-r²SCAN": 1.38, "HISS": 1.51, "r²SCAN": 0.95}]}, {"quantity": "the classical barrier to capturing a hole, in eV, where the level is in the gap and the curves give one under 2.5", "methods_and_checks": ["DFT, in supercells of 120 to 224 sites, with the screened hybrid HSE06, r²SCAN with 1/ε∞ of exact exchange (DD-r²SCAN), the middle-range hybrid HISS and plain r²SCAN. Each has its own band edges and its own curves, along the line between the two charges' minima. A small v is a vacancy. These missed their lab check: half of 16 in HSE06 were 0.12 to 2.3 eV where the measured activation energy is under 0.09, so a high one doesn't show that the real capture is slow."], "members": [{"member": "Ga_Hf–v_O", "note": "It lies on site 2 of O's 4 kinds (2 Hf and 1 Zr at a mean 2.11 Å in the crystal). Its own record has further notes. DD-r²SCAN's rests on an extended curve.", "DD-r²SCAN": 0.03, "HISS": 0.04}, {"member": "C_O–Ga_Hf", "note": "It lies on site 4 of O's 4 kinds (2 Hf and 2 Zr at a mean 2.19 Å in the crystal). +2 is never the stable charge. Its own record has further notes. In C_O–Ga_Hf(+2), C has left its site. In C_O–Ga_Hf(+1), C has left its site."}, {"member": "Ga_Hf–Mg_Hf", "note": "Its own record has further notes. Its +2 is a form that was reached from a neighbouring charge, 1.09 eV (19% of the gap) under the search's, and other members may have such a form uncounted. DD-r²SCAN's rests on an extended curve.", "DD-r²SCAN": 0.03, "HISS": 0.04}, {"member": "Ga_Hf–Si_Hf", "note": "Its own record has further notes. HSE06's, DD-r²SCAN's and HISS's rest on an extended curve.", "HSE06": 0.08, "DD-r²SCAN": 0.02, "HISS": 0.03}, {"member": "Ga_Hf–Ti_Hf", "note": "Its own record has further notes. DD-r²SCAN's rests on an extended curve.", "DD-r²SCAN": 0.04, "HISS": 0.05}, {"member": "Ga_Hf–Y_Hf", "note": "+1 is never the stable charge. Its own record has further notes. HSE06's and DD-r²SCAN's rest on an extended curve.", "HSE06": 0.09, "DD-r²SCAN": 0.02, "HISS": 0.02}, {"member": "Ga_Hf–Y_Zr", "note": "Its own record has further notes. HSE06's, DD-r²SCAN's and HISS's rest on an extended curve.", "DD-r²SCAN": 0.03, "HISS": 0.04}, {"member": "Ga_Hf–W_Hf", "note": "Its own record has further notes. HSE06's, DD-r²SCAN's and HISS's rest on an extended curve.", "HSE06": 0.09, "DD-r²SCAN": 0.02, "HISS": 0.03}]}]}